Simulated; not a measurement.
{"formula": "Mn2Fe4Ge2C", "space_group": "Fmmm", "property": "altermagnetism and spin splitting", "method": {"name": "r²SCAN", "program": "dft", "known_error": "Its classing of a given order agreed with a second analysis for all 137 antiferromagnets in our tests, so it is as sure as the calculated order and structure."}, "notes": ["The remaining notes are on the crystal's structure and ground state.", "r²SCAN puts the magnetic metals Cr, Fe and Co too low in energy beside many of their compounds, so one that has been made can seem unstable, most of all where that element is among its competing phases.", "r²SCAN can give a metal moments that are too large, or that the real one lacks, and can choose the wrong order."], "caution": "The crystal's structure or ground state is in some doubt; see the notes after the results.", "structure": {"cell": {"a": 6.829, "b": 7.786, "c": 8.187}, "sites": [["Mn", "8i", 0, 0, 0.2389], ["Fe", "8g", 0.2897, 0, 0], ["Fe", "8h", 0, 0.2473, 0], ["Ge", "8f", 0.25, 0.25, 0.25], ["C", "4a", 0, 0, 0]], "relaxed_in": "r²SCAN", "starting_structure": "a calculated one from the Alexandria database"}, "values": {"is_altermagnet": false, "largest_spin_moment_within_a_sphere_μB": 2.78, "best_other_order_less_best_altermagnet_meV_per_magnetic_atom": -128}, "ground_state": {"method": "r²SCAN", "program": "dft", "energy_above_hull_meV_per_atom": 135, "magnetic_order": "antiferromagnetic"}, "notes_on_the_results": {"notes": ["In the calculated order, spins are parallel out to 2.74 Å, and opposed in all of the Fe1–Fe2 pairs at 2.76 Å and in all of the Fe1–Mn pairs at 2.78 Å. An element's sites are numbered as they come in the structure. The real crystal's pattern can be another.", "It isn't an altermagnet, since a translation takes one spin's atoms to the other's, which makes the two spins' bands the same at every k-point. Of the orders that were searched, the best altermagnet lies 128 meV per Mn or Fe atom higher. That compares the best order of each sort on the structure and k-points of the search's rougher runs, and so leaves out what each gains by relaxing.", "The remaining notes are on the crystal's structure and ground state.", "The crystal's relaxation began in space group I4/mmm with 9 atoms in the primitive cell, and didn't keep that symmetry.", "Against the structure on which the magnetic orders were first compared, the lowest one's relaxation strains the crystal by up to 7.2% and shifts atoms by up to 0.18 Å."]}}